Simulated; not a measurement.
{"formula": "Pd6CuSb2", "space_group": "C2/m", "property": "plasma frequency and Fermi velocity", "method": {"name": "r²SCAN", "program": "The DFT code and BoltzTraP2 26.3.1", "known_error": "In our tests on 28 metals, its plasma frequencies missed the measured ones by 13% in the median and were mostly too high, most of all in the magnets Fe and FeSn, at 1.7 and 2.6 times the measured."}, "notes": ["BoltzTraP2 interpolated the bands from 2984 irreducible k-points. The sums over the Fermi surface are at 300 K, without spin–orbit coupling. The plasma frequency is Drude's, unscreened. All electrons are taken to have one mean free path λ, which isn't calculated. Correlations that make electrons heavier are left out."], "values": {"plasma_frequency_eV": 5.34, "rms_fermi_velocity_1e5_m_per_s": 6.79, "resistivity_times_mean_free_path_1e-16_ohm_m2": 12.1, "lowest_plasma_frequency_eV": 4.51, "highest_plasma_frequency_eV": 6.28, "resistivity_times_mean_free_path_along_best_axis_1e-16_ohm_m2": 9.43, "resistivity_times_mean_free_path_along_worst_axis_1e-16_ohm_m2": 16.0}, "structure": {"cell": {"a": 8.554, "b": 4.172, "c": 8.244, "beta": 103.92}, "sites": [["Pd", "4i", -0.0007, 0, 0.682], ["Pd", "4i", 0.3358, 0, 0.4362], ["Pd", "4i", 0.3489, 0, 0.087], ["Cu", "2a", 0, 0, 0], ["Sb", "4i", 0.3212, 0, 0.7577]], "relaxed_in": "r²SCAN", "starting_structure": "a calculated one from the Alexandria database"}, "ground_state": {"method": "r²SCAN", "program": "dft", "energy_above_hull_meV_per_atom": 37, "magnetic_order": "none"}, "notes_on_the_results": {"notes": ["The plasma frequency is 6.28 eV at 4° from a, 5.09 along b and 4.51 at 4° from the normal to the ab plane, with a root mean square of 5.34. On their own k-mesh, these sums have 0.38 states per eV and atom at the Fermi level.", "The resistivity times λ is 9.43 × 10⁻¹⁶ Ω m² at 7° from a, 12.8 along b and 16.0 at 7° from the normal to the ab plane, with a harmonic mean of 12.1."]}, "run_times": {"this_property": ["r²SCAN single point with band energies, 10 runs (9 atoms, 300 k-points): from 12 s (bands at 164 k-points) to 27 s (bands at 994 k-points) on 16 vCPUs (AMD EPYC), summing to 3.5 min.", "BoltzTraP2, band interpolation and Boltzmann transport, 4 runs (9 atoms, 5 bands): from 6 s (164 irreducible k-points) to 51 s (2,984 irreducible k-points) on 4 vCPUs (AMD EPYC), summing to 80 s.", "Together these used 61 vCPU-minutes."]}}